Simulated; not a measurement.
{"formula": "C12H12Cl6Cu2Zr", "space_group": "P2_1/m", "property": "spin–orbit splittings at the band edges", "method": {"name": "r²SCAN with spin–orbit coupling", "program": "dft", "known_error": "In our tests on 11 semiconductors with no atom heavier than tellurium, r²SCAN's split-off energies were typically 5% under the measured ones (in Carrier and Wei, arXiv:cond-mat/0403409), while its gaps are usually too narrow, and its spin splittings have had only one test against measurement (Sakano et al., arXiv:1205.3005)."}, "notes": ["The bands, and so the gap, were made self-consistent with spin–orbit coupling, with no atom moved.", "The crystal has an inversion, which with time reversal keeps every level twofold, so no band's spins are split.", "Coordinates of k are in the reciprocal axes of the conventional cell.", "The remaining notes are on the crystal's structure and ground state.", "r²SCAN binds monovalent Cu in halides too weakly against divalent Cu and the metal, by 0.3 to 0.5 eV for each Cu atom in our tests against measurement. So it makes the real CuCl, CuBr and CuI unstable, and halides with less Cu too stable.", "r²SCAN+rVV10 puts Cu's and Ag's filled d levels too high, so such a compound's gap is typically 0.6 to 1.1 eV too narrow, and can close."], "values": {"r²SCAN_gap_without_the_coupling_eV": 2.15, "r²SCAN_gap_with_the_coupling_eV": 2.13, "valence_top_at": "near k = (0.33, 0, 0)", "conduction_bottom_at": "near k = (0.49, 0, −0.52)", "valence_spin_splitting_meV": 0, "valence_spin_splitting_coefficient_α_eV_Å": 0, "conduction_spin_splitting_meV": 0, "conduction_spin_splitting_coefficient_α_eV_Å": 0}, "structure": {"cell": {"a": 5.901, "b": 10.97, "c": 13.296, "beta": 93.12}, "sites": [["Zr", "2e", 0.0812, 0.25, 0.2518], ["Cu", "2e", 0.398, 0.25, 0.0713], ["Cu", "2e", 0.7384, 0.25, 0.4235], ["C", "4f", 0.0362, 0.1861, 0.8521], ["C", "4f", 0.1425, 0.6856, 0.4283], ["C", "4f", 0.2255, 0.1222, 0.8879], ["C", "4f", 0.3228, 0.6223, 0.3871], ["C", "4f", 0.4229, 0.1854, 0.9221], ["C", "4f", 0.4969, 0.6862, 0.3455], ["H", "4f", -0.0061, 0.6364, 0.4507], ["H", "4f", 0.1124, 0.6373, 0.1774], ["H", "4f", 0.226, 0.0234, 0.8869], ["H", "4f", 0.3228, 0.5235, 0.3869], ["H", "4f", 0.366, 0.1374, 0.6876], ["H", "4f", 0.4196, 0.6355, 0.0642], ["Cl", "2e", 0.3392, 0.25, 0.4059], ["Cl", "2e", 0.8299, 0.25, 0.0994], ["Cl", "4f", 0.1475, 0.5869, 0.6728], ["Cl", "4f", 0.3165, 0.0895, 0.1739]], "relaxed_in": "r²SCAN+rVV10", "starting_structure": "a measured one from the Crystallography Open Database"}, "ground_state": {"method": "r²SCAN+rVV10", "program": "dft", "energy_above_hull_meV_per_atom": 93, "magnetic_order": "none"}, "notes_on_the_results": {"notes": ["Without the coupling, neither edge is a threefold level that lies clear of the other bands, so no split-off energy is given.", "The remaining notes are on the crystal's structure and ground state.", "Its volume ends 7% smaller than in the measured structure from which it began. The calculation leaves out thermal and zero-point expansion."]}, "run_times": {"this_property": ["r²SCAN single point, 2 runs (66 atoms): 12 s (16 k-points) and 20 s (48 k-points) on 16 vCPUs (AMD EPYC).", "r²SCAN single point with band energies, 2 runs (66 atoms, 16 k-points): 26 s (bands at 50 k-points) and 31 s (bands at 63 k-points) on 16 vCPUs (AMD EPYC).", "r²SCAN+SOC single point with band energies (66 atoms, 16 k-points, with a search for the band edges over many further k-points): 44 s on 16 vCPUs (AMD EPYC).", "Together these used 35 vCPU-minutes."]}}